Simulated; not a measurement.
{"formula": "CuIn2AsSe2", "space_group": "I-4m2", "property": "optical response and colour of a metal", "method": {"name": "r²SCAN+rVV10", "program": "dft", "known_error": "In our tests on 21 metals, its reflectance near 633 nm missed the measured one by 4 percentage points in the median, but by 19 to 28 in copper, TiN and AuAl₂, and in an earlier test by 38 in VN."}, "notes": ["The spectrum is that of independent particles, without local fields or spin–orbit coupling. The free electrons' damping isn't calculated, but taken as 0.1 eV. The transitions between bands are smeared by 0.1 eV, and their lifetimes, which would smooth peaks and dips, are left out.", "A reflectance is a flat surface's at normal incidence, and the colour is that of its mirror reflection in daylight. They and ε are means over polarisations. The film is free-standing and has that mean ε, and the sunlight is AM1.5G. The sphere is far smaller than the wavelength, and a value for a range is a mean over photon energy. The dip is the lowest clear local minimum from 390 to 750 nm, and its place is only rough.", "The remaining notes are on the crystal's structure and ground state.", "r²SCAN+rVV10 puts Cu's and Ag's filled d levels too high, so such a compound's gap is typically 0.6 to 1.1 eV too narrow, and can close."], "caution": "Some of these results are doubtful; see the notes after them.", "values": {"unscreened_plasma_energy_of_free_electrons_eV": null, "polarisation_of_plasmon_and_onset": "none, as they are those of the mean ε", "lowest_plasmon_eV": null, "interband_onset_eV": null, "reflectance_percent": {"450 nm": 30, "550 nm": 31, "633 nm": 29, "650 nm": 29}, "permittivity_at_633_nm": {"ε1": 9.3, "ε2": 4.4}, "dip_in_reflectance": {"wavelength_nm": 660, "reflectance_percent": 29}, "interband_ε2": {"0.5 eV": 3.4, "0.75 eV": 3.0, "1 eV": 3.0, "1.25 eV": 3.9, "1.5 eV": 6.0, "2 eV": 4.4, "3 eV": 5.9, "5 eV": 11}, "colour_CIELAB": {"L*": 62, "a*": -2, "b*": 1, "C*": 2}, "sunlight_absorbed_by_an_opaque_piece_percent": 69, "daylight_through_a_10_nm_film_percent": 53, "width_of_hyperbolic_range_eV": 0.0, "absorption_of_a_small_sphere_in_water_um2_per_um3": {"400 to 700 nm": 7.5, "700 to 1350 nm": 3.0}, "mean_interband_ε2_from_800_to_2500_nm": 3.7}, "structure": {"cell": {"a": 4.189, "c": 17.451}, "sites": [["Cu", "2a", 0, 0, 0], ["In", "4e", 0, 0, 0.3391], ["As", "2c", 0, 0.5, 0.25], ["Se", "4f", 0, 0.5, 0.57]], "relaxed_in": "r²SCAN+rVV10", "starting_structure": "a calculated one from the Materials Project"}, "ground_state": {"method": "r²SCAN+rVV10", "program": "dft", "energy_above_hull_meV_per_atom": 9, "magnetic_order": "none"}, "notes_on_the_results": {"notes": ["In this method it is a semimetal, whose few free carriers depend on how the Fermi level is smeared. Their plasma energy comes out about 0.1 eV (0.1 across c and 0.2 along c), which is too rough to count as a value, and the plasmon gets none either.", "Up to 8 eV, the mean ε₂ of the transitions between bands has local peaks of 6.0 at 1.5 eV, 9.6 at 3.9 eV and 13 at 5.2 eV. It is already over 1 at 0.3 eV, the lowest energy that is looked at, so no onset is given.", "At 633 nm, depending on the polarisation, it reflects 28% across c and 31% along c, a contrast of 4 points by the unrounded values.", "The absorption of a small sphere of it in water has no strong, clear peak between 0.5 and 5 eV, but rises to 29 μm² per μm³ by 5 eV. The sphere's plasmon needs ε₁ near −3.5 and a small ε₂.", "From 5.38 eV to 5.59 eV, ε₁ is negative for one polarisation and positive for another. But to count as hyperbolic it has to be larger in size than ε₂ in both, and no such range is 0.05 eV wide. Within that stretch it comes nearest at 5.49 eV, where ε is 0.58 + 11i across c and −0.63 + 12i along c."]}, "run_times": {"this_property": ["r²SCAN+rVV10 single point with independent-particle optics (6 atoms, 512 k-points, 43 empty bands): 31 min on 4 vCPUs (AMD EPYC)."]}}